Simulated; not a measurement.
{"formula": "BaYCuTe3", "space_group": "Cmcm", "property": "quasiparticle band gap", "method": {"name": "G₀W₀ from r²SCAN with the DFT code's correction for the incomplete basis, without phonons or spin–orbit coupling, but for the values that name the coupling", "program": "The DFT code, with the basis correction from", "known_error": "In our tests on 40 compounds of Cu, G₀W₀ from r²SCAN with the basis correction and the self-energy's diagonal alone missed 26 measured band gaps by 0.3 eV on average (by 14% in the median) and by 0.8 at worst, and was too wide in 6 and too narrow in 20. It lay from 0.19 eV below to 0.78 eV above the 14 measured optical gaps, which excitons can lower, and differed from them by 7% in the median. Spin–orbit coupling was included in those tests."}, "notes": ["For the gap with spin–orbit coupling, each band edge is moved as the coupling moves it in r²SCAN.", "Coordinates of k are in the reciprocal axes of the conventional cell."], "structure": {"cell": {"a": 4.41, "b": 14.79, "c": 11.355}, "sites": [["Ba", "4c", 0, 0.2507, 0.25], ["Y", "4a", 0, 0, 0], ["Cu", "4c", 0, 0.5334, 0.25], ["Te", "4c", 0, 0.9306, 0.25], ["Te", "8f", 0, 0.3625, 0.5613]], "relaxed_in": "r²SCAN+rVV10", "starting_structure": "a measured one from the Crystallography Open Database"}, "values": {"band_gap_eV": 1.54, "gap_type": "indirect", "valence_top_at": "Γ", "conduction_bottom_at": "zone-boundary point k = (0, 1, 0)", "least_direct_gap_eV": 1.85, "least_direct_gap_at": "zone-boundary point k = (0, 1, 0)", "numerical_error_eV": 0.25, "quasiparticle_weight_at_valence_top": 0.75, "quasiparticle_weight_at_conduction_bottom": 0.78, "gap_between_the_same_states_in_r²SCAN_eV": 0.78, "gap_between_the_same_states_with_bare_exchange_eV": 7.2, "band_gap_with_spin_orbit_eV": 1.35, "least_direct_gap_with_spin_orbit_eV": 1.68}, "ground_state": {"method": "r²SCAN+rVV10", "program": "dft", "energy_above_hull_meV_per_atom": 0, "band_gap_eV": 0.75, "band_gap_with_spin_orbit_eV": 0.56, "magnetic_order": "none"}, "notes_on_the_results": {"notes": ["G₀W₀ starts from r²SCAN without rVV10, whose gap on this structure is 0.78 eV.", "On 20 k-points, with the screening and the empty bands cut off at 100 eV, G₀W₀'s gap is an unconverged 1.19 eV between the final edge states. Extrapolating the mesh, from 10 and 20 points, changes that by +0.02 eV. The DFT code's own correction for the incomplete basis, taken from two further runs on that finer mesh, one without it and one with it and with the program's own choice of bands and screening cutoff, changes it by +0.33 eV. The numerical error is about ±0.25 eV, mostly from the basis. The basis's share of that error isn't measured for this crystal, but is taken as 40% of the correction, and at least 0.25 eV.", "The compact d levels of Cu converge very slowly with the basis in GW, so where they form a band edge, the gap rests on the DFT code's correction for that basis, and may be off by a few tenths of an eV.", "As is usual, this G₀W₀ takes only the self-energy's diagonal, and linearises the quasiparticle equation. The weights Z are from the runs without the basis correction.", "The DFT code gives the quasiparticle levels and their correction for the basis, and our own scripts extrapolate them in k-points and interpolate them onto a denser mesh of k-points."]}, "run_times": {"this_property": ["G₀W₀@r²SCAN quasiparticle energies with their ground state (12 atoms, 10 k-points, 929 bands, 100 eV screening cutoff): 80 s on 4 vCPUs (AMD EPYC).", "G₀W₀@r²SCAN quasiparticle energies with their ground state (12 atoms, 20 k-points, 929 bands, 100 eV screening cutoff): 32 s on 16 vCPUs (AMD EPYC).", "r²SCAN+rVV10 single point with band energies (12 atoms, 80 k-points, bands at 9 k-points): 21 s on 4 vCPUs (AMD EPYC).", "G₀W₀@r²SCAN quasiparticle energies without the basis correction, with their ground state (12 atoms, 20 k-points, 929 bands, 100 eV screening cutoff): 4.5 min on 4 vCPUs (Intel Xeon).", "G₀W₀@r²SCAN quasiparticle energies with the basis correction, with their ground state (12 atoms, 20 k-points, 550 bands, 100 eV screening cutoff): 3.7 min on 4 vCPUs (Intel Xeon).", "r²SCAN single point, 2 runs (12 atoms): 10 s (24 k-points) and 18 s (120 k-points) on 4 vCPUs (AMD EPYC).", "r²SCAN single point with band energies (12 atoms, 80 k-points, bands at 82 k-points): 15 s on 16 vCPUs (AMD EPYC).", "r²SCAN single point with band energies (12 atoms, 80 k-points, bands at 17 k-points): 11 s on 4 vCPUs (AMD EPYC).", "r²SCAN+SOC single point with band energies (12 atoms, 48 k-points, with a search for the band edges over many further k-points): 28 s on 16 vCPUs (AMD EPYC).", "Together these used 62 vCPU-minutes."]}}